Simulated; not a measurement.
{"formula": "GaN", "space_group": "P6_3mc", "property": "an insulator's gap by self-consistent GW, with excitons in the screening", "method": {"name": "QSGW with the vertex, starting from the crystal as relaxed in r²SCAN", "program": "VASP 6.6.1; our DFT code", "as_run": ["QSGW with the vertex, by VASP on top of our DFT code's G₀W₀, on the structure that r²SCAN relaxed in our DFT code, without spin–orbit coupling or phonons. Starting from HSE06, the levels and orbitals are iterated in both G and the screening, first plainly and then with the attraction between electrons and holes in the screening."], "by_quantity": ["band gap, least direct gap: QSGW with the vertex"], "in_general": "Quasiparticle self-consistent GW, with a vertex that adds the attraction between electrons and holes to its screening, and so removes most of plain QSGW's excess. A like method missed measured gaps by 0.3 eV on average over 101 crystals (Großmann and colleagues, 2025). Spin–orbit coupling and phonons, which both narrow gaps, are left out. Our DFT code calculates the first step and VASP the further cycles. Our own scripts extrapolate the first step in plane waves and k-points, add the cycles' change, corrected for their coarse mesh, and interpolate onto denser bands.", "caveats": ["The vertex's step is from 48 k-points, with 18 filled bands and 11 empty ones. The numerical error is about ±0.19 eV, its largest part from the vertex's bands and cycles."]}, "notes": ["QSGW with the vertex, by VASP on top of our DFT code's G₀W₀, on the structure that r²SCAN relaxed in our DFT code, without spin–orbit coupling or phonons. Starting from HSE06, the levels and orbitals are iterated in both G and the screening, first plainly and then with the attraction between electrons and holes in the screening.", "The attraction between electrons and holes makes the electrons screen more strongly, and that is what narrows the gap."], "values": {"band_gap_by_QSGW_with_the_vertex_in_eV": 3.89, "least_direct_gap_by_QSGW_with_the_vertex_in_eV": 3.89}, "structure": {"cell": {"a": 3.183, "c": 5.183}, "sites": [["Ga", "2b", "1/3", "2/3", 0], ["N", "2b", "1/3", "2/3", 0.3769]], "relaxed_in": "r²SCAN", "starting_structure": "a calculated one from the Materials Project"}, "notes_on_the_results": {"notes": ["Band gap by QSGW with the vertex: 3.89 eV, direct, at Γ.", "Between the two edge states HSE06 gives a gap of 3.20 eV, one step of GW from it gives 3.82, QSGW gives 4.24 and QSGW with the vertex gives 3.89."], "on_the_method": {"uncertainty_of_the_calculation": {"band gap": "0.19 eV"}}}, "run_times": {"this_calculation": ["Our DFT code, G₀W₀@HSE06 quasiparticle energies with their ground state, 2 runs (4 atoms, 121 bands, 100 eV screening cutoff): 1.9 min (75 k-points) and 3.3 min (144 k-points) on 4 vCPUs (Intel Xeon).", "Our DFT code, G₀W₀@r²SCAN quasiparticle energies with their ground state, 4 runs (4 atoms, 18 k-points): from 13 s (121 bands, 100 eV screening cutoff) to 13 min (852 bands, 400 eV screening cutoff) on 4 vCPUs (Intel Xeon), summing to 17 min.", "Our DFT code, r²SCAN single point with band energies, 2 runs (4 atoms, 245 k-points): 2 s (bands at 5 k-points) and 7 s (bands at 25 k-points) on 4 vCPUs (Intel Xeon)."]}}